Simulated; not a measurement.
{"formula": "Nb2C", "space_group": "Pnma", "property": "core-level shift in X-ray photoemission", "of": {"line": "Nb 3d", "reference": "niobium, in space group 229"}, "method": {"name": "r²SCAN without spin–orbit coupling, with a core electron lifted to the Fermi level on one atom in a supercell of 48 atoms, and the valence electrons relaxed (ΔSCF). Our own script subtracts the reference crystal's result", "program": "VASP 6.6.1", "known_error": "In our tests on 43 lines of metals it missed the measured shifts by 0.3 eV on average, and Pd's and Pt's in intermetallics were about 0.6 too high."}, "notes": ["The sites of Nb are numbered as the structure lists them, and a value without a site is the mean over its atoms.", "A positive shift is a higher binding energy than the reference's. The initial-state part is from the level's depth in the ground state, and the screening part is positive where the hole is screened less well than in the reference. Satellites, vibrations and surfaces are left out.", "The level's depth is from the crystal's own cell, and the screening part from two runs of the supercell with the same settings, with the hole and without. There the hole's atom is a species of its own, and the others may have softer PAW files.", "The reference was calculated at its measured structure."], "structure": {"cell": {"a": 10.973, "b": 3.093, "c": 4.976}, "sites": [["Nb", "4c", 0.0461, 0.25, 0.246], ["Nb", "4c", 0.2033, 0.25, 0.7348], ["C", "4c", 0.3757, 0.25, 0.4902]], "relaxed_in": "r²SCAN", "starting_structure": "a calculated one from the Materials Project"}, "values": {"binding_energy_from_the_fermi_level_eV": 203.11, "binding_energy_shift_eV": 0.81, "initial_state_part_eV": 0.65, "screening_part_eV": 0.16, "binding_energy_from_the_fermi_level_by_site_eV": {"Nb1": 203.19, "Nb2": 203.03}, "binding_energy_shift_by_site_eV": {"Nb1": 0.88, "Nb2": 0.73}, "initial_state_part_by_site_eV": {"Nb1": 0.72, "Nb2": 0.58}, "screening_part_by_site_eV": {"Nb1": 0.17, "Nb2": 0.14}, "counted_from": "the Fermi level", "reference_counted_from": "the Fermi level"}, "ground_state": {"method": "r²SCAN", "program": "our DFT code", "energy_above_hull_meV_per_atom": 0, "magnetic_order": "none"}, "run_times": {"this_property": ["VASP, r²SCAN ground state with its core levels, 2 runs: 19 s (1 atom, 23×23×23 k-mesh) and 2.0 min (12 atoms, 480 k-points) on 16 vCPUs.", "VASP, r²SCAN ΔSCF core-level binding energy from a ground state and a core-hole run, 3 runs: from 7.2 min (27 atoms, 4×4×4 k-mesh) to 12 min (48 atoms, 45 k-points) on 16 vCPUs (AMD EPYC), summing to 27 min.", "Together these used 7.7 vCPU-hours.", "Its runs, timed or not, include those on its reference."]}}